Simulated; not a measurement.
{"formula": "Rb3TbEr2S6", "space_group": "C2/m", "property": "effective masses", "method": {"name": "r²SCAN+rVV10 without spin–orbit coupling or phonons, as the bare bands' conductivity masses, averaged over each edge's carriers at 300 K", "program": "Our DFT code and BoltzTraP2 26.3.1", "known_error": "We have no test with 4f electrons in the core, and in our tests against HSE06 with spin–orbit coupling, r²SCAN's mean masses were 8% off for the electrons of 12 semiconductors and 13% off for the holes of nine, which were mostly too light."}, "notes": ["A carrier's mass is the harmonic mean over directions.", "The distance to the next band is the least at one k-point, among the states within 0.1 eV of the edge.", "Real 4f levels, which are left out, can lie within the gap, and then take the place of a band edge.", "Spin–orbit coupling splits a degenerate valence top, and can make the holes' density-of-states mass lighter.", "Coordinates of k are in the reciprocal axes of the conventional cell.", "The remaining notes are on the crystal's structure and ground state.", "Tb and Er are calculated as trivalent, with their 4f electrons held in the core, so those moments and levels are left out. Their PAW files are pslibrary's, regenerated with an added f projector that was set by agreement with VASP.", "The gap in r²SCAN+rVV10 is usually too narrow, but the 4f levels that are left out, above all Pr's and Tb's, can really lie inside a wide gap, and make the real one narrower still."], "values": {"electron_mass_mₑ": 0.53, "electron_masses_by_direction_mₑ": {"along a": 0.48, "along b": 0.48, "normal to the ab plane": 0.66}, "electron_density_of_states_mass_mₑ": 1.3, "effective_density_of_conduction_states_at_300_K_per_cm3": 3.8e+19, "conduction_bottom_at": "zone-boundary point k = (0, 1, 0)", "distance_to_the_next_conduction_band_eV": 0.51, "hole_mass_mₑ": 0.89, "hole_masses_by_direction_mₑ": {"along b": 0.64, "along a": 0.64, "normal to the ab plane": 4.5}, "hole_density_of_states_mass_mₑ": 1.7, "effective_density_of_valence_states_at_300_K_per_cm3": 5.8e+19, "valence_top_at": "Γ", "distance_to_the_next_valence_band_eV": 0.0}, "structure": {"cell": {"a": 6.959, "b": 12.052, "c": 7.953, "beta": 106.96}, "sites": [["Rb", "2a", 0, 0, 0], ["Rb", "4g", 0, 0.3341, 0], ["Tb", "2d", 0, 0.5, 0.5], ["Er", "4h", 0, 0.1667, 0.5], ["S", "4i", 0.2274, 0, 0.6927], ["S", "8j", 0.2328, 0.3316, 0.693]], "relaxed_in": "r²SCAN+rVV10", "starting_structure": "a calculated one from the Alexandria database"}, "ground_state": {"method": "r²SCAN+rVV10", "program": "our DFT code", "energy_above_hull_meV_per_atom": 1, "magnetic_order_without_4f_moments": "none"}, "notes_on_the_results": {"notes": ["Two bands meet at the valence top, to within 5 meV."]}, "run_times": {"this_property": ["Our DFT code, r²SCAN+rVV10 single point with band energies, 6 runs (12 atoms, 30 k-points): from 9 s (bands at 55 k-points) to 50 s (bands at 320 k-points) on 16 vCPUs (Intel Xeon), summing to 2.5 min.", "BoltzTraP2, band interpolation and Boltzmann transport (12 atoms, 6 bands, 665 irreducible k-points): 29 s on 4 vCPUs (AMD EPYC).", "Together these used 42 vCPU-minutes."]}}